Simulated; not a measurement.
{"formula": "Pt5InSi", "space_group": "P4/mmm", "property": "surface energy and work function", "of": {"face": "(1 0 0)", "terminations": ["Pt2In, with Pt3Si at 1.98 Å beneath it as cut", "Pt3Si, with Pt2In at 1.98 Å beneath it as cut"]}, "method": {"name": "r²SCAN on a slab", "program": "dft", "known_error": "In our r²SCAN tests, work functions were 0.2 eV too low on average and up to 0.7 (37 faces of 16 crystals), and five elements' mean surface energies within 21% of measurement; compounds' are untested."}, "notes": ["The surface stress is rough: in our test on one face of a metal, it went from 0.8 to 1.9 N/m with the mesh and the thickness.", "The cut breaks 21.4 Pt–Pt (2.80 to 2.89 Å), 14.2 Pt–In (2.80 to 2.89 Å) and 7.1 Pt–Si (2.45 Å) bonds per nm², for the two new faces together.", "The slab's two sides differ, so its energy and stress are their means, and any pair of numbers is in the order of the terminations.", "The slab is bare and stoichiometric. A learned potential (PET-OMat) chose its cut and starting positions, from which r²SCAN relaxed it, with its middle held. A reconstruction may have been missed, and no other thickness was tried.", "The values leave out spin–orbit coupling."], "structure": {"cell": {"a": 3.96, "c": 7.093}, "sites": [["Pt", "1a", 0, 0, 0], ["Pt", "4i", 0, 0.5, 0.2969], ["In", "1c", 0.5, 0.5, 0], ["Si", "1b", 0, 0, 0.5]], "relaxed_in": "r²SCAN", "starting_structure": "a calculated one from the Materials Project", "slab": {"atoms": 28, "thickness_A": 15.8, "surface_cell": {"a": 3.96, "b": 7.09, "gamma": 90.0}}}, "values": {"mean_surface_energy_J_per_m2": 1.88, "work_function_eV": [4.69, 5.36], "mean_tensile_surface_stress_averaged_over_directions_N_per_m": 2.6, "outer_atoms_move_out_from_slab_middle_A": [{"Pt": -0.09, "In": 0.08}, {"Pt": -0.04, "Si": -0.04}]}, "ground_state": {"method": "r²SCAN", "program": "dft", "energy_above_hull_meV_per_atom": 0, "magnetic_order": "none"}, "notes_on_the_results": {"notes": ["Another cut of this face gives 1.94 J/m²."]}, "run_times": {"this_property": ["The learned potential PET-OMat, first guess at the structure, which DFT may not use (7 atoms): 11 s on 4 vCPUs (AMD EPYC).", "The learned potential PET-OMat, screening and relaxations of candidate slabs, 3 runs (at most 112 atoms): from 30 s (1 face) to 2.6 min (13 faces) on 16 vCPUs (AMD EPYC), summing to 3.8 min.", "r²SCAN relaxation in a fixed cell, 4 runs (cell with vacuum, 4 steps): from 15 s (14 atoms, 100 k-points) to 82 s (56 atoms, 25 k-points) on 16 vCPUs (AMD EPYC), summing to 3.0 min.", "r²SCAN single point, 4 runs: from 16 s (14 atoms, 833 k-points) to 1.9 min (56 atoms, 49 k-points, cell with vacuum) on 16 vCPUs (AMD EPYC), summing to 3.7 min.", "r²SCAN single point, 4 runs: from 28 s (7 atoms, 1,960 k-points) to 63 s (7 atoms, 1,800 k-points) on 4 vCPUs (AMD EPYC), summing to 3.1 min.", "Together these used 3.0 vCPU-hours.", "These runs were for 4 cuts of its faces together."]}}